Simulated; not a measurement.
{"formula": "SrY2Ag3", "space_group": "P4/mmm", "property": "plasma frequency and Fermi velocity", "method": {"name": "r²SCAN", "program": "The DFT code and BoltzTraP2 26.3.1", "known_error": "In our tests on 28 metals, its plasma frequencies missed the measured ones by 13% in the median and were mostly too high, most of all in the magnets Fe and FeSn, at 1.7 and 2.6 times the measured."}, "notes": ["BoltzTraP2 interpolated the bands from 819 irreducible k-points. The sums over the Fermi surface are at 300 K, without spin–orbit coupling. The plasma frequency is Drude's, unscreened. All electrons are taken to have one mean free path λ, which isn't calculated. Correlations that make electrons heavier are left out."], "values": {"plasma_frequency_eV": 4.58, "rms_fermi_velocity_1e5_m_per_s": 5.47, "resistivity_times_mean_free_path_1e-16_ohm_m2": 13.6, "lowest_plasma_frequency_eV": 3.51, "highest_plasma_frequency_eV": 5.04, "resistivity_times_mean_free_path_along_best_axis_1e-16_ohm_m2": 11.5, "resistivity_times_mean_free_path_along_worst_axis_1e-16_ohm_m2": 21.3}, "structure": {"cell": {"a": 3.701, "c": 11.182}, "sites": [["Sr", "1a", 0, 0, 0], ["Y", "2g", 0, 0, 0.34], ["Ag", "1d", 0.5, 0.5, 0.5], ["Ag", "2h", 0.5, 0.5, 0.1976]], "relaxed_in": "r²SCAN", "starting_structure": "a calculated one from the Alexandria database"}, "ground_state": {"method": "r²SCAN", "program": "dft", "energy_above_hull_meV_per_atom": 29, "magnetic_order": "none"}, "notes_on_the_results": {"notes": ["The plasma frequency is 5.04 eV in the ab plane and 3.51 along c, with a root mean square of 4.58. On their own k-mesh, these sums have 0.69 states per eV and atom at the Fermi level.", "The resistivity times λ is 11.5 × 10⁻¹⁶ Ω m² in the ab plane and 21.3 along c, with a harmonic mean of 13.6."]}, "run_times": {"this_property": ["r²SCAN single point with band energies, 2 runs (6 atoms, 288 k-points): 15 s (bands at 60 k-points) and 22 s (bands at 140 k-points) on 4 vCPUs (AMD EPYC).", "r²SCAN single point with band energies, 5 runs (6 atoms, 288 k-points): from 12 s (bands at 355 k-points) to 16 s (bands at 320 k-points) on 16 vCPUs (AMD EPYC), summing to 68 s.", "BoltzTraP2, band interpolation and Boltzmann transport, 4 runs (6 atoms, 6 bands): from 8 s (60 irreducible k-points) to 14 s (819 irreducible k-points) on 4 vCPUs (AMD EPYC), summing to 39 s.", "Together these used 23 vCPU-minutes."]}}